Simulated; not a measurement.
{"formula": "BaPd2SnSb", "space_group": "P4/nmm", "property": "Mössbauer parameters", "of": {"nucleus": "119Sn"}, "method": {"name": "r²SCAN", "program": "dft", "known_error": "In our tests its isomer shifts missed 27 measured ones by 0.12 mm/s on average, and its splittings were typically a quarter off, and too large for tin(II)."}, "notes": ["The parameters are for atoms at rest. Velocities are for the γ ray of 23.87 keV. The splitting has the sign of eQVzz, for the excited level's tabulated quadrupole moment Q of −132 mb (Stone, IAEA, INDC(NDS)-0833, 2021).", "The isomer shift is against CaSnO₃ or SnO₂, from the density at the nucleus by a straight line that is fitted to the measured shifts of 27 sites. How well it ranks similar crystals hasn't been tested.", "Spin–orbit coupling is left out, which can move the gradients at and beside Sn and Sb. In our tests it moved some heavy elements' by next to nothing, and Bi's in Bi₂Se₃ by over half."], "values": {"sites": {"Sn": {"isomer_shift_mm_per_s": 1.96, "quadrupole_splitting_mm_per_s": 1.11, "Vzz_1e21_V_per_m2": -13.4, "asymmetry": 0, "Vzz_axis": "along c"}}}, "structure": {"origin_choice": 2, "cell": {"a": 4.712, "c": 10.969}, "sites": [["Ba", "2c", 0.25, 0.25, 0.2434], ["Pd", "2a", 0.75, 0.25, 0], ["Pd", "2c", 0.25, 0.25, 0.6275], ["Sn", "2b", 0.75, 0.25, 0.5], ["Sb", "2c", 0.25, 0.25, 0.8767]], "relaxed_in": "r²SCAN", "starting_structure": "a calculated one from the Open Quantum Materials Database"}, "ground_state": {"method": "r²SCAN", "program": "dft", "energy_above_hull_meV_per_atom": 0, "magnetic_order": "none"}, "notes_on_the_results": {"notes": ["By Löwdin's projections, Sn's valence shell holds 1.41 s and 2.66 p electrons, of which the p orbital along the axis of Vzz holds 1.01 electrons, and the two across it 0.83 each on average. These counts move charge from anions to cations, so they compare only between sites with like neighbours, and to about 0.03 electron. In our tests an imbalance of under 0.2 electron followed the gradient poorly. In a few test crystals an s electron was worth about +3.6 mm/s of shift, and a p electron −0.4."]}, "run_times": {"this_property": ["r²SCAN single point with electric field gradients, 2 runs (10 atoms): 9 s (768 k-points) and 21 s (1,620 k-points) on 16 vCPUs (AMD EPYC).", "r²SCAN single point (10 atoms, 384 k-points): 26 s on 4 vCPUs (AMD EPYC).", "Together these used 9.7 vCPU-minutes."]}}